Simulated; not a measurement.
{"formula": "Ti4CSe5", "space_group": "C2/m", "property": "plasma frequency and Fermi velocity", "method": {"name": "r²SCAN", "program": "The DFT code and BoltzTraP2 26.3.1", "known_error": "In our tests on 28 metals, its plasma frequencies missed the measured ones by 13% in the median and were mostly too high, most of all in the magnets Fe and FeSn, at 1.7 and 2.6 times the measured."}, "notes": ["BoltzTraP2 interpolated the bands from 321 irreducible k-points. The sums over the Fermi surface are at 300 K, without spin–orbit coupling. The plasma frequency is Drude's, unscreened. All electrons are taken to have one mean free path λ, which isn't calculated. Correlations that make electrons heavier are left out."], "structure": {"cell": {"a": 15.676, "b": 3.402, "c": 7.082, "beta": 102.25}, "sites": [["Ti", "4i", 0.1386, 0, 0.0684], ["Ti", "4i", 0.4992, 0, 0.2145], ["C", "2a", 0, 0, 0], ["Se", "2c", 0, 0, 0.5], ["Se", "4i", 0.3326, 0, 0.1738], ["Se", "4i", 0.338, 0, 0.6679]], "relaxed_in": "r²SCAN", "starting_structure": "a calculated one from the Alexandria database"}, "values": {"plasma_frequency_eV": 2.52, "rms_fermi_velocity_1e5_m_per_s": 3.04, "resistivity_times_mean_free_path_1e-16_ohm_m2": 25.9, "lowest_plasma_frequency_eV": 1.15, "highest_plasma_frequency_eV": 3.72, "resistivity_times_mean_free_path_along_best_axis_1e-16_ohm_m2": 13.1, "resistivity_times_mean_free_path_along_worst_axis_1e-16_ohm_m2": 99.0}, "ground_state": {"method": "r²SCAN", "program": "dft", "energy_above_hull_meV_per_atom": 74, "magnetic_order": "none"}, "notes_on_the_results": {"notes": ["The plasma frequency is 3.72 eV along b, 1.97 at 11° from c and 1.15 at 11° from the normal to the bc plane, with a root mean square of 2.52. On their own k-mesh, these sums have 0.48 states per eV and atom at the Fermi level.", "The resistivity times λ is 13.1 × 10⁻¹⁶ Ω m² along b, 34.3 at 12° from c and 99.0 at 12° from the normal to the bc plane, with a harmonic mean of 25.9."]}, "run_times": {"this_property": ["r²SCAN single point with band energies, 3 runs (10 atoms, 288 k-points): from 11 s (bands at 128 k-points) to 20 s (bands at 320 k-points) on 16 vCPUs (AMD EPYC), summing to 47 s.", "BoltzTraP2, band interpolation and Boltzmann transport, 2 runs (10 atoms, 5 bands): 2 s (321 irreducible k-points) and 3 s (128 irreducible k-points) on 4 vCPUs (AMD EPYC).", "Together these used 13 vCPU-minutes."]}}